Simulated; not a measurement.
{"formula": "ZrOs2", "space_group": "P6_3/mmc", "property": "band gap", "method": {"name": "HSE06, without phonons or spin–orbit coupling", "program": "dft", "known_error": "In our tests HSE06 closed several narrow gaps, of up to 0.3 eV, and an optical one of 0.75 eV. A zero can also be false where the real crystal has a lower symmetry."}, "caution": "The crystal's structure or ground state is in some doubt; see the notes after the results.", "values": {"band_gap_eV": 0.0, "band_gap_with_spin_orbit_eV": null}, "measured": ["Measured: band gap 0 eV (C14, a metal, no gap)."], "structure": {"cell": {"a": 5.197, "c": 8.585}, "sites": [["Zr", "4f", "1/3", "2/3", 0.0672], ["Os", "2a", 0, 0, 0], ["Os", "6h", 0.8277, 0.6554, 0.25]], "relaxed_in": "r²SCAN", "starting_structure": "a measured one from the Crystallography Open Database"}, "ground_state": {"method": "r²SCAN", "program": "dft", "energy_above_hull_meV_per_atom": 0, "band_gap_eV": 0.0, "band_gap_with_spin_orbit_eV": 0.0, "magnetic_order": "none"}, "notes_on_the_results": {"notes": ["HSE06 with spin–orbit coupling wasn't run, since so plain a metal would have no gap with it either.", "The remaining notes are on the crystal's structure and ground state.", "Learned potentials relaxed some other structures of this formula and put them higher, and DFT didn't calculate them, so one may still be lower."]}, "run_times": {"this_property": ["HSE06 single point with band energies (12 atoms, 108 k-points, bands at 11 k-points): 5.1 min on 16 vCPUs (AMD EPYC)."]}}